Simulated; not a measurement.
{"formula": "Y6NiAs2", "space_group": "P-62m", "property": "plasma frequency and Fermi velocity", "method": {"name": "r²SCAN", "program": "The DFT code and BoltzTraP2 26.3.1", "known_error": "In our tests on 28 metals, its plasma frequencies missed the measured ones by 13% in the median and were mostly too high, most of all in the magnets Fe and FeSn, at 1.7 and 2.6 times the measured."}, "notes": ["BoltzTraP2 interpolated the bands from 108 irreducible k-points. The sums over the Fermi surface are at 300 K, without spin–orbit coupling. The plasma frequency is Drude's, unscreened. All electrons are taken to have one mean free path λ, which isn't calculated. Correlations that make electrons heavier are left out.", "These are the figures of the magnetic order that is given, and can change much with that order.", "The remaining notes are on the crystal's structure and ground state.", "r²SCAN can give a metal moments that are too large, or that the real one lacks, and can choose the wrong order."], "structure": {"cell": {"a": 7.988, "c": 4.028}, "sites": [["Y", "3f", 0.4123, 0, 0], ["Y", "3g", 0.7552, 0, 0.5], ["Ni", "1a", 0, 0, 0], ["As", "2d", "1/3", "2/3", 0.5]], "relaxed_in": "r²SCAN", "starting_structure": "a calculated one from the Alexandria database"}, "values": {"plasma_frequency_eV": 2.22, "rms_fermi_velocity_1e5_m_per_s": 3.01, "resistivity_times_mean_free_path_1e-16_ohm_m2": 31.2, "lowest_plasma_frequency_eV": 1.39, "highest_plasma_frequency_eV": 3.3, "resistivity_times_mean_free_path_along_best_axis_1e-16_ohm_m2": 14.4, "resistivity_times_mean_free_path_along_worst_axis_1e-16_ohm_m2": 75.0, "spin_polarisation_of_current_percent": 56}, "ground_state": {"method": "r²SCAN", "program": "dft", "energy_above_hull_meV_per_atom": 88, "magnetic_order": "ferromagnetic"}, "notes_on_the_results": {"notes": ["The plasma frequency is 1.39 eV in the ab plane and 3.30 along c, with a root mean square of 2.22.", "The resistivity times λ is 75.0 × 10⁻¹⁶ Ω m² in the ab plane and 14.4 along c, with a harmonic mean of 31.2.", "The mean plasma frequency is 1.96 eV for the majority spin and 1.04 eV for the minority spin, which add in squares. In these sums the two spins have 0.41 and 0.10 states per eV and atom, with root-mean-square velocities of 2.97 and 3.13 × 10⁵ m/s. With one relaxation time, the current's spin polarisation is 56%, in favour of the majority spin."]}, "run_times": {"this_property": ["r²SCAN single point with band energies, 3 runs (9 atoms, 588 k-points, spin-polarised): from 26 s (bands at 108 k-points) to 43 s (bands at 320 k-points) on 16 vCPUs (AMD EPYC), summing to 1.7 min.", "BoltzTraP2, band interpolation and Boltzmann transport, 2 runs (9 atoms, 13 bands): 4 s (49 irreducible k-points) and 6 s (108 irreducible k-points) on 4 vCPUs (AMD EPYC).", "Together these used 28 vCPU-minutes."]}}